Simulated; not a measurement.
{"formula": "ZrZn2Al5", "space_group": "I4/mmm", "property": "electric field gradients and quadrupole couplings", "method": {"name": "r²SCAN", "program": "dft", "known_error": "In our tests on 74 crystals, 83 quadrupole couplings of various elements lay typically 10% from the measured ones, and within 25% four times in five, though small ones can be far off."}, "notes": ["The gradients are for atoms at rest. Vzz is the tensor's principal value of largest size. A coupling is the size of eQVzz/h, for the isotope's tabulated quadrupole moment Q (Stone, IAEA, INDC(NDS)-0833, 2021). A site's number counts its element's sites in the structure's order."], "caution": "Some of these results are doubtful; see the notes after them.", "structure": {"cell": {"a": 3.939, "c": 16.879}, "sites": [["Zr", "2a", 0, 0, 0], ["Zn", "4e", 0, 0, 0.2567], ["Al", "2b", 0, 0, 0.5], ["Al", "8g", 0, 0.5, 0.1298]], "relaxed_in": "r²SCAN", "starting_structure": "a calculated one from the Alexandria database"}, "values": {"sites": {"Zr": {"Vzz_1e21_V_per_m2": -0.9, "asymmetry": 0.0, "isotope": "91Zr", "quadrupole_coupling_size_MHz": 3.85, "highest_NQR_line_MHz": 1.15}, "Zn": {"Vzz_1e21_V_per_m2": -1.04, "asymmetry": 0.0, "isotope": "67Zn", "quadrupole_coupling_size_MHz": 3.06, "highest_NQR_line_MHz": 0.918}, "Al1": {"Vzz_1e21_V_per_m2": 3.1, "asymmetry": 0.0, "Vzz_axis": "along c", "isotope": "27Al", "quadrupole_coupling_size_MHz": 11.0, "highest_NQR_line_MHz": 3.29}, "Al2": {"Vzz_1e21_V_per_m2": 0.53, "asymmetry": 0.39, "Vzz_axis": "at right angles to c", "isotope": "27Al", "quadrupole_coupling_size_MHz": 1.87, "highest_NQR_line_MHz": 0.546}}}, "ground_state": {"method": "r²SCAN", "program": "dft", "energy_above_hull_meV_per_atom": 95, "magnetic_order": "none"}, "notes_on_the_results": {"notes": ["By Löwdin's projections, Al1's p orbital along the axis of Vzz holds 0.59 electrons, and the two across it 0.75 each on average; Al2's p orbital along the axis of Vzz holds 0.76 electrons, and the two across it 0.86 each on average. These counts move charge from anions to cations, so they compare only between sites with like neighbours, and to about 0.03 electron. In our tests an imbalance of under 0.2 electron followed the gradient poorly.", "At Zr and Zn, a coarser mesh of k-points may change the gradient by up to a quarter, or by 0.04 × 10²¹ V/m² where it is small."]}, "run_times": {"this_property": ["r²SCAN single point with electric field gradients (8 atoms, 3,087 k-points): 13 s on 16 vCPUs (Intel Xeon).", "r²SCAN single point with electric field gradients (8 atoms, 1,600 k-points): 29 s on 4 vCPUs (Intel Xeon).", "r²SCAN single point (8 atoms, 675 k-points): 18 s on 4 vCPUs (Intel Xeon).", "Together these used 6.6 vCPU-minutes."]}}